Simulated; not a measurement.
{"formula": "Mg2CdIO6", "space_group": "R3", "property": "effective masses", "method": {"name": "r²SCAN without spin–orbit coupling or phonons, as the bare bands' conductivity masses, averaged over each edge's carriers at 300 K", "program": "The DFT code and BoltzTraP2 26.3.1", "known_error": "We have no test on magnets or on bands as narrow as its holes', whose masses depend strongly on the functional, and whose real carriers often hop as small polarons."}, "notes": ["A carrier's mass is the harmonic mean over directions.", "The distance to the next band is the least at one k-point, among the states within 0.1 eV of the edge.", "The moments are held in their order, which a real crystal may have lost at 300 K. Another order, even of nearly the same energy, can halve or double a heavy mass.", "The remaining notes are on the crystal's structure and ground state.", "The gap of an oxide of Zn, Cd, In or tetravalent Sn in r²SCAN is often half the real one.", "r²SCAN can choose the wrong magnetic order, or give one to a crystal that really has none."], "caution": "Some of these results are doubtful; see the notes after them.", "structure": {"cell": {"a": 5.359, "c": 14.206}, "sites": [["Mg", "3a", 0, 0, 0], ["Mg", "3a", 0, 0, 0.4867], ["Cd", "3a", 0, 0, 0.213], ["I", "3a", 0, 0, 0.6928], ["O", "9b", 0.017, 0.3526, 0.7569], ["O", "9b", 0.0333, 0.7403, 0.602]], "relaxed_in": "r²SCAN", "starting_structure": "a calculated one from the Alexandria database"}, "values": {"electron_mass_mₑ": 1.1, "electron_masses_by_direction_mₑ": {"in the ab plane": 0.86, "along c": 2.3}, "electron_density_of_states_mass_mₑ": 1.0, "effective_density_of_conduction_states_at_300_K_per_cm3": 2.6e+19, "distance_to_the_next_conduction_band_of_its_spin_eV": 2.8, "hole_mass_mₑ": 8.5, "hole_masses_by_direction_mₑ": {"in the ab plane": 6.1, "along c": 36}, "hole_density_of_states_mass_mₑ": 17, "effective_density_of_valence_states_at_300_K_per_cm3": 1.8e+21, "distance_to_the_next_valence_band_of_its_spin_eV": 1.59}, "ground_state": {"method": "r²SCAN", "program": "dft", "energy_above_hull_meV_per_atom": 67, "magnetic_order": "antiferromagnetic"}, "notes_on_the_results": {"notes": ["The gap of these bands, 0.43 eV, is well under HSE06's, 1.16, so their edges may be other states than the real ones, or have other shapes.", "The magnetic cell is twice as large as the crystal's primitive cell. That folds the bands, so the next band can be the same one, brought from another wavevector."]}, "run_times": {"this_property": ["r²SCAN single point with band energies, 6 runs (20 atoms, 400 k-points, spin-polarised): from 37 s (bands at 46 k-points) to 2.5 min (bands at 320 k-points) on 16 vCPUs (Intel Xeon), summing to 8.0 min.", "BoltzTraP2, band interpolation and Boltzmann transport (20 atoms, 4 bands, 358 irreducible k-points): 4 s on 4 vCPUs (AMD EPYC).", "Together these used 2.1 vCPU-hours."]}}